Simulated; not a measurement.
{"formula": "Ba3Fe2O8", "space_group": "C2/m", "property": "phonon spectrum", "method": {"name": "harmonic phonons by finite displacements in r²SCAN+U", "program": "Our DFT code for the forces and phonopy 4.13 for the interpolation, with our own scripts for the force constants and sums", "known_error": "In our tests of r²SCAN, 11 of 136 crystals with a measured structure had an imaginary mode, and in 7 crystals whose lowest mode was at 20i to 73i cm⁻¹, VASP's lay within 9 cm⁻¹ of it."}, "notes": ["The force constants are from frozen waves at 6 distinct wavevectors, on a superlattice that is at least 11 Å across.", "The LO–TO splitting is from Born charges and ε∞ found by perturbation theory in our DFT code with PBEsol+U, on the crystal as relaxed in PBEsol+U, with a U of 3.5 eV on Fe, so the longitudinal modes and the highest frequency are less sure than the rest.", "The optical frequencies at Γ are without the shift of the longitudinal modes.", "The zone's boundary is listed only where a wave doubles the cell.", "The dispersion's lines are in the reciprocal axes of the conventional cell, and run from Γ up to the wave that doubles the primitive cell. A point with * is interpolated, which is least sure for the lowest branches, and can make a real mode imaginary. At ζ = 0 the longitudinal modes have their shift for that direction. A mode with * that lies below the lowest calculated one may be the interpolation's own error.", "A negative frequency is an imaginary one.", "Wavevectors q are in the reciprocal axes of the conventional cell.", "The remaining notes are on the crystal's structure and ground state.", "In our tests on oxides, the gap in r²SCAN with a U missed measured ones by 0.5 eV on average, and was about as often too wide as too narrow.", "r²SCAN+U can choose the wrong magnetic order, or give one to a crystal that really has none.", "With a U, an order of the d orbitals can distort a crystal far more than it really does."], "caution": "Some of these results are doubtful; see the notes after them.", "values": {"has_imaginary_modes": true, "most_imaginary_frequency_cm-1": -32, "most_imaginary_at": "q = (1, 0, 1/2)", "highest_frequency_cm-1": 813, "optical_frequencies_at_gamma_cm-1": [19, 56, 96, 96, 98, 101, 113, 126, 129, 129, 140, 143, 150, 156, 157, 177, 181, 185, 218, 245, 253, 274, 291, 304, 330, 344, 366, 392, 633, 644, 681, 686, 731, 736, 771, 775], "highest_longitudinal_frequency_at_gamma_cm-1": 802, "frequencies_at_zone_boundary_cm-1": {"q = (1, 0, 1/2)": [-32, 46, 62, 70, 78, 82, 91, 102, 103, 110, 125, 129, 140, 141, 153, 156, 173, 184, 186, 195, 208, 210, 224, 244, 255, 285, 307, 329, 380, 386, 386, 617, 630, 676, 678, 680, 702, 785, 798], "q = (1, 0, 0)": [-20, 48, 69, 69, 74, 75, 98, 101, 112, 113, 131, 132, 136, 141, 143, 152, 173, 181, 193, 204, 210, 212, 226, 232, 255, 281, 283, 354, 361, 374, 406, 621, 630, 666, 673, 674, 684, 790, 811], "q = (0, 0, 1/2)": [10, 45, 54, 59, 60, 65, 90, 108, 109, 114, 117, 131, 131, 134, 151, 158, 160, 169, 175, 180, 197, 220, 255, 268, 282, 294, 306, 331, 346, 380, 387, 634, 646, 691, 712, 718, 721, 774, 813], "q = (1/2, 1/2, 0)": [38, 49, 70, 72, 75, 80, 92, 99, 104, 118, 124, 141, 141, 146, 157, 160, 173, 183, 190, 192, 203, 218, 241, 255, 268, 288, 305, 331, 359, 373, 389, 640, 668, 691, 696, 698, 698, 766, 794], "q = (1/2, 1/2, 1/2)": [45, 49, 58, 65, 72, 91, 98, 101, 107, 124, 130, 138, 140, 147, 147, 160, 169, 179, 186, 190, 197, 227, 244, 254, 262, 300, 302, 341, 349, 371, 379, 635, 643, 693, 693, 714, 733, 766, 776]}, "dispersion_cm-1": {"(ζ, 0, 0)": {"ζ = 0": [0, 0, 0, 19, 66, 96, 96, 98, 101, 125, 126, 129, 140, 140, 143, 151, 156, 157, 177, 185, 203, 218, 245, 253, 274, 291, 304, 330, 344, 367, 392, 633, 644, 681, 688, 736, 736, 771, 794], "ζ = 1/2*": [-35, 29, 30, 65, 80, 83, 90, 102, 103, 115, 122, 134, 141, 149, 150, 155, 155, 163, 187, 189, 203, 216, 239, 247, 265, 287, 291, 335, 362, 375, 395, 627, 637, 674, 687, 699, 705, 782, 806], "ζ = 7/12*": [-36, 35, 37, 67, 78, 87, 93, 102, 103, 113, 122, 134, 141, 148, 149, 155, 160, 167, 188, 192, 203, 215, 237, 245, 262, 286, 288, 337, 364, 375, 397, 625, 635, 672, 686, 692, 697, 784, 808], "ζ = 1": [-20, 48, 69, 69, 74, 75, 98, 101, 112, 113, 131, 132, 136, 141, 143, 152, 173, 181, 193, 204, 210, 212, 226, 232, 255, 281, 283, 354, 361, 374, 406, 621, 630, 666, 673, 674, 684, 790, 811]}, "(0, ζ, 0)": {"ζ = 0": [0, 0, 0, 48, 56, 96, 98, 101, 108, 113, 126, 129, 129, 140, 149, 150, 156, 177, 181, 185, 191, 225, 245, 253, 274, 292, 304, 330, 344, 366, 392, 633, 681, 686, 714, 731, 736, 771, 775], "ζ = 1/2*": [39, 40, 63, 74, 76, 80, 95, 98, 106, 122, 123, 135, 147, 152, 161, 164, 176, 179, 187, 194, 196, 230, 233, 246, 278, 285, 311, 338, 350, 363, 395, 638, 672, 689, 695, 697, 710, 775, 781], "ζ = 1": [-20, 48, 69, 69, 74, 75, 98, 101, 112, 113, 131, 132, 136, 141, 143, 152, 173, 181, 193, 204, 210, 212, 226, 232, 255, 281, 283, 354, 361, 374, 406, 621, 630, 666, 673, 674, 684, 790, 811]}, "(0, 0, ζ)": {"ζ = 0": [0, 0, 0, 19, 56, 96, 96, 98, 101, 113, 126, 129, 131, 140, 143, 156, 157, 175, 177, 185, 195, 218, 245, 270, 274, 291, 304, 330, 345, 368, 392, 633, 644, 681, 715, 732, 736, 771, 800], "ζ = 1/4*": [15, 30, 30, 53, 56, 79, 86, 105, 106, 116, 125, 129, 131, 138, 146, 157, 158, 173, 176, 183, 196, 219, 250, 272, 276, 293, 305, 330, 345, 372, 391, 633, 645, 685, 713, 725, 729, 773, 807], "ζ = 1/2": [10, 45, 54, 59, 60, 65, 90, 108, 109, 114, 117, 131, 131, 134, 151, 158, 160, 169, 175, 180, 197, 220, 255, 268, 282, 294, 306, 331, 346, 380, 387, 634, 646, 691, 712, 718, 721, 774, 813]}}, "density_of_states": {"bin_width_cm-1": 50, "percent_of_modes": [5, 13, 17, 16, 7, 8, 5, 7, 0, 0, 0, 0, 4, 7, 4, 4, 1], "percent_imaginary": 0.6}, "mean_frequency_cm-1": null, "zero_point_energy_meV_per_atom": null, "vibrational_entropy_J_per_K_mol_atoms": null, "isochoric_heat_capacity_J_per_K_mol_atoms": null}, "structure": {"cell": {"a": 9.848, "b": 5.722, "c": 7.851, "beta": 113.52}, "sites": [["Ba", "2a", 0, 0, 0], ["Ba", "4i", 0.2068, 0, 0.6219], ["Fe", "4i", 0.4074, 0, 0.2189], ["O", "4i", 0.2673, 0, 0.295], ["O", "4i", 0.3089, 0, 0.9842], ["O", "8j", 0.0257, 0.2681, 0.3084]], "relaxed_in": "r²SCAN+U (U = 2.5 eV on Fe)", "starting_structure": "a guess, made by putting other elements into another crystal's structure, and relaxing or resizing it with learned potentials"}, "ground_state": {"method": "r²SCAN+U", "program": "our DFT code", "energy_above_hull_meV_per_atom": 106, "magnetic_order": "antiferromagnetic"}, "notes_on_the_results": {"notes": ["There are imaginary modes at 2 of the 6 wavevectors that were calculated. The lowest calculated mode is 32i cm⁻¹ at q = (1, 0, 1/2). It has 95% of its kinetic energy on O, and moves the atoms mostly along b. O moves furthest. So the crystal would distort at 0 K, unless zero-point motion prevents it. Heat can make such a structure stable, which harmonic phonons can't show.", "The sums over the modes don't count as values, since they need every mode to be real. With every imaginary mode, which is 0.6% of all, taken as a real one of the same size, the sums over the zone give a mean frequency of 287 cm⁻¹, a zero-point energy of 53.5 meV per atom, and at 298 K an entropy of 27.8 and a heat capacity of 20.5 J/(K·mol of atoms). The lowest gap in the spectrum runs from 312 to 329 cm⁻¹.", "The forces are those of its calculated antiferromagnetic order at 0 K.", "Its d or f orbitals are ordered, and how its modes split depends on which of their states the search found.", "The remaining notes are on the crystal's structure and ground state.", "The crystal's relaxation began in space group R-3m with 13 atoms in the primitive cell, and didn't keep that symmetry."]}, "run_times": {"this_property": ["Our DFT code, r²SCAN+U single point, 108 runs (spin-polarised): from 37 s (13 atoms, 360 k-points) to 2.7 min (26 atoms, 180 k-points) on 16 vCPUs (AMD EPYC), summing to 2.8 h.", "Our DFT code, PBEsol+U single point, 9 runs (13 atoms, spin-polarised): from 9 s (30 k-points, light settings) to 44 s (192 k-points) on 4 vCPUs (AMD EPYC), summing to 2.5 min.", "Our DFT code, PBEsol+U single point (13 atoms, 240 k-points, spin-polarised): 17 s on 16 vCPUs (AMD EPYC).", "Our DFT code, PBEsol+U search for the lowest filling of the orbitals, 2 runs (13 atoms, 15 k-points, spin-polarised, light settings): 8 to 10 s each on 4 vCPUs (AMD EPYC).", "Our DFT code, PBEsol+U relaxation (13 atoms, 96 k-points, spin-polarised, 8 steps): 21 s on 16 vCPUs (AMD EPYC).", "Our DFT code, PBEsol+U single point with band energies, 3 runs (13 atoms, 192 k-points, spin-polarised): from 15 s (bands at 42 k-points) to 32 s (bands at 172 k-points) on 16 vCPUs (AMD EPYC), summing to 65 s.", "Our DFT code, PBEsol+U DFPT permittivity and Born charges with their ground state (13 atoms, 192 k-points, further k-points of its own for the field's response, spin-polarised): 98 s on 16 vCPUs (AMD EPYC).", "phonopy, phonon spectrum and thermal properties from given force constants (13 atoms): 12 s on 4 vCPUs (Intel Xeon).", "phonopy, phonon density of states from given force constants (13 atoms): 5 s on 4 vCPUs (Intel Xeon).", "phonopy, phonon dispersion from given force constants (13 atoms): 2 s on 4 vCPUs (Intel Xeon).", "Together these used 46 vCPU-hours."]}}